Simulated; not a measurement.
{"formula": "TaRh3", "space_group": "Pm-3m", "property": "Raman spectrum", "method": {"name": "harmonic modes at Γ, from force constants by perturbation theory in r²SCAN", "program": "The DFT code, with our own scripts for the modes and their symmetries", "known_error": "In our tests on 8 metals, half of 23 measured Raman lines were met within 2.1%, but three were 13 to 15% off."}, "notes": ["The k-points can move a metal's low modes far: in our tests a denser mesh raised one by half in one metal, and made a large imaginary one real in another.", "The values leave out spin–orbit coupling."], "values": {"lines_allowed_by_symmetry": 0, "strongest_line_cm-1": null, "strongest_line_percent_of_area": null, "strongest_line_efficiency_1e-9_per_cm_per_sr": 0, "total_efficiency_1e-9_per_cm_per_sr": 0, "lines": [], "optical_modes_by_where_symmetry_allows_them": {"infrared": "2T1u", "neither Raman nor infrared": "T2u"}}, "structure": {"cell": {"a": 3.864}, "sites": [["Ta", "1a", 0, 0, 0], ["Rh", "3c", 0, 0.5, 0.5]], "relaxed_in": "r²SCAN", "starting_structure": "a measured one from the Crystallography Open Database"}, "ground_state": {"method": "r²SCAN", "program": "dft", "energy_above_hull_meV_per_atom": 0, "magnetic_order": "none"}, "notes_on_the_results": {"notes": ["There is no first-order Raman line. Weaker scattering by pairs of phonons isn't calculated.", "A separate calculation of its harmonic spectrum, by frozen waves, found no imaginary mode at its own wavevectors."]}, "run_times": {"this_property": ["r²SCAN DFPT Γ-point phonons with their ground state (4 atoms, 3,456 k-points): 2.7 min on 16 vCPUs (Intel Xeon)."]}}